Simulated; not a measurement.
{"molecule": "VCp2", "what": "How bis(cyclopentadienyl)vanadium ionises, takes up an electron and breaks into ions, in the gas", "formula": "C10H10V", "ligands": {"Cp": "cyclopentadienyl"}, "about": "Each species is calculated as one molecule in vacuum, in its lowest form found. Molecules are chosen to fill series, and some have never been made.", "series": ["The ions of MCp2, in the gas", "The ions of VCpX, in the gas", "The ions of VX2, in the gas", "The ions of VCp₂₋ₙFₙ, in the gas", "The ions of VCp₂₋ₙ(NH2)ₙ, in the gas", "The ions of VCp₂₋ₙ(OH)ₙ, in the gas", "Ions by the loss of Cp from MCp2, in the gas", "Ions by the loss of Cp from VCpX, in the gas", "Ions by the loss of X from VCpX, in the gas", "Ions by the loss of X from VX2, in the gas"], "method": {"program": "PySCF 2.15.1, with density fitting. Our own code converges most of its orbitals, by direct minimisation, moves the atoms, and does some of its sums in a faster order.", "structures": "Relaxed in ωB97X-D3(BJ) and def2-TZVP (def2-SVP on C and H past 12 atoms), with core potentials beyond Kr, and with diffuse s and p functions for an anion. Differences of its forces gave the harmonic vibrations. Hirshfeld's charges and spins rest on spherical, spin-restricted Hartree–Fock atoms in their ground configurations, with fractional fillings.", "search": "A neutral's shapes, conformers and spins were searched with the learned potential OrbMol-v2, and then with DFT. Each ion was relaxed in its likely spins, first in def2-SVP, from the neutral's structure, from forms that the potential proposed and, with up to 8 atoms, from stretched and bent ones. It's the lowest form that any start reached, even if its bonds changed. Other isomers weren't searched for, and may lie lower.", "energies": "Differences of single points on those structures, with all electrons and scalar relativity (X2C), in x2c-TZVPPall with diffuse s, p and d functions (on H, x2c-TZVPall with a diffuse s). Each electronic state is the lowest found in ωB97X-D3(BJ), and the other methods start from it. Open shells are unrestricted, and so is a singlet where that was found to lower it. The main method is ωB97M-V, whose VV10 term is added after convergence, and B2GP-PLYP is a double hybrid. Each species has the spin that is lowest in ωB97M-V, unless all three other functionals put another lower. PBE0, and r²SCAN more so, tend to spread a hole or an extra electron too widely, which makes such ions too stable. An anion counts only if it holds its electron, in ωB97M-V and at its own structure, since the energy of one that doesn't depends on the basis.", "shared_terms": "Every method's value includes the same spin–orbit shift, from two-component X2C with Boettger's screening, in a split-valence basis, with 30% exact and 70% non-collinear Slater exchange, whose spin part is scaled where a transition metal's spin would otherwise change. In tests that scaling itself lowered a state by up to 0.14 eV (2% of an ionisation energy), and which states had it isn't recorded. The shift can also miss much of a degenerate level's lowering, which matters most in small radicals of heavy metals. Adiabatic values and thresholds are for 0 K, with the same unscaled zero-point energies. Vertical ones have none. An affinity is positive where the anion lies below the neutral.", "neutrals_whose_search_was_refined_in_PBE0-D3(BJ)_in_dft": ["VCp2", "VCp", "Cp"]}, "checks_against_measurements": ["On 24 measured vertical ionisation energies of transition metals' compounds (d⁰ and d¹⁰ halides and oxides, metallocenes and two carbonyls), ωB97M-V is off by a mean of 0.22 eV (2.3%), which passes the limit of 5% that was set beforehand, as do its trends. Its mean signed error is -0.7%, and its largest is 0.64 eV. Its differences between related molecules are 32% off, and 27 of the 30 that are clearly not zero have the right sign. The other methods' mean errors are PBE0-D3(BJ) 3.5% on 24, r²SCAN-D4 4.2% on 24, B2GP-PLYP-D3(BJ) 4.2% on 24, CCSD(T) 1.6% on 16.", "On 23 measured adiabatic ionisation energies of transition metals' compounds (small oxides, carbonyls, Cp compounds and three monofluorides), ωB97M-V is off by a mean of 0.22 eV (2.9%), which passes the limit of 5% that was set beforehand, as do its trends. Its mean signed error is -1.8%, and its largest is 0.68 eV. Its differences between related molecules are 16% off, and 37 of the 38 that are clearly not zero have the right sign. The other methods' mean errors are PBE0-D3(BJ) 2.4% on 23, r²SCAN-D4 2.7% on 23, B2GP-PLYP-D3(BJ) 7.1% on 23, CCSD(T) 1.7% on 14.", "On 16 measured thresholds of dissociative ionisation (of halomethanes, three hydrides and three carbonyls), ωB97M-V is off by a mean of 0.25 eV (2.1%), which passes the limit of 3% that was set beforehand, as do its trends. It had no case like this one, so this counts as unchecked.", "Vertical affinities and the other thresholds have no check of their own."], "check_of_the_search": "120 of these molecules, of up to 25 atoms, were drawn at random and calculated again from other starts, with twice the search. Of 63 main-group ones, 59 kept their ionisation energies and adiabatic affinity within 0.05 eV (about 0.5% of an ionisation energy), and in 1 a value changed by over 0.2 eV or only one search found the ion. Of 57 with a transition metal, 54 kept their ionisation energies and adiabatic affinity within 0.05 eV (about 0.5% of an ionisation energy), and in none a value changed by over 0.2 eV or only one search found the ion.", "check_in_a_second_code": "Psi4 1.11 repeated ωB97M-V's single points for 56 small molecules drawn at random, from its own first guess and with no search for the electronic state. Of 99 adiabatic ionisation energies and affinities, 88 agree within 0.02 eV (about 0.2% of an ionisation energy, or 1% of an affinity), and 9 differ by over 0.1 eV. In 8 of those Psi4's total energies are the higher, as they would be if it stopped in a higher state. The median difference is 0.3 meV. ", "doubts": ["Some of these results are doubtful; see the notes after them."], "ionisation": {"vertical_ionisation_energy": {"eV": {"ωB97M-V": 6.73, "PBE0-D3(BJ)": 6.72, "r²SCAN-D4": 6.72, "B2GP-PLYP-D3(BJ)": 6.57}, "agreement": "They agree on its sign, and span 0.16 eV (2% of ωB97M-V's).", "no_value": {"CCSD(T)": "Its run crashed, or ran out of time or memory."}, "of_which_eV": {"spin–orbit": 0.0}}, "adiabatic_ionisation_energy": {"eV": {"ωB97M-V": 6.7, "PBE0-D3(BJ)": 6.63, "r²SCAN-D4": 6.58, "B2GP-PLYP-D3(BJ)": 6.54}, "agreement": "They agree on its sign, and span 0.16 eV (2% of ωB97M-V's).", "no_value": {"CCSD(T)": "Its run crashed, or ran out of time or memory."}, "of_which_eV": {"zero-point": 0.03, "spin–orbit": 0.0}}, "the_ion's_relaxation_from_the_neutral's_structure_in_ωB97M-V_eV": -0.06, "the_orbital_that_is_emptied_in_ωB97M-V": {"percent_on": {"V 3d": 91, "C 2p": 8}, "rms_radius_Å": 1.2, "without_that_electron_it_is_a": "triplet"}}, "attachment": {"notes": ["At the neutral's structure, VCp2⁻ isn't bound in these calculations, so no vertical affinity is given.", "The lowest form found of VCp2⁻ doesn't hold its electron in ωB97M-V."]}, "breaking": {"a_threshold_is": "The least energy that an electron has to bring, for two parts at rest in their lowest forms. An ion can appear later than that, since no barrier or rate of breaking is calculated, and attachment happens only at the molecule's resonances, which aren't calculated either. A negative threshold means that the step gives out energy. To break a bond into neutrals or an ion pair, an electron usually has to excite the molecule first, which can take several eV more than the energy given. Only the breaks that are listed were calculated, and another, such as one within a ligand or the loss of H2 or HX, may need less.", "breaks": [{"parts": [{"species": "VCp", "name": "(cyclopentadienyl)vanadium", "spins": {"VCp": "quintet", "VCp⁺": "quartet", "VCp⁻": "sextet"}, "in_ωB97M-V_eV": {"adiabatic ionisation energy": 5.54, "adiabatic electron affinity": 0.37}}, {"species": "Cp", "name": "cyclopentadienyl radical", "spins": {"Cp": "doublet", "Cp⁺": "triplet", "Cp⁻": "singlet"}, "in_ωB97M-V_eV": {"adiabatic ionisation energy": 8.32, "adiabatic electron affinity": 1.78}}], "thresholds": [{"bond dissociation energy at 0 K": "VCp2 → VCp + Cp", "eV": {"ωB97M-V": 5.13, "PBE0-D3(BJ)": 4.96, "r²SCAN-D4": 4.98, "B2GP-PLYP-D3(BJ)": 5.14}, "agreement": "They agree on its sign, and span 0.18 eV (4% of ωB97M-V's).", "no_value": {"CCSD(T)": "Its run crashed, or ran out of time or memory."}, "of_which_eV": {"zero-point": -0.19, "spin–orbit": 0.0}}, {"dissociative ionisation": "e⁻ + VCp2 → VCp⁺ + Cp + 2 e⁻", "eV": {"ωB97M-V": 10.66, "PBE0-D3(BJ)": 10.6, "r²SCAN-D4": 10.66, "B2GP-PLYP-D3(BJ)": 10.76}, "agreement": "They agree on its sign, and span 0.16 eV (2% of ωB97M-V's).", "no_value": {"CCSD(T)": "Its run crashed, or ran out of time or memory."}, "of_which_eV": {"zero-point": -0.17, "spin–orbit": 0.0}, "dissociation_energy_of_VCp2⁺_into_these_in_ωB97M-V_eV": 3.96}, {"dissociative ionisation": "e⁻ + VCp2 → VCp + Cp⁺ + 2 e⁻", "eV": {"ωB97M-V": 13.44, "PBE0-D3(BJ)": 13.21, "r²SCAN-D4": 13.17, "B2GP-PLYP-D3(BJ)": 13.32}, "agreement": "They agree on its sign, and span 0.27 eV (2% of ωB97M-V's).", "no_value": {"CCSD(T)": "Its run crashed, or ran out of time or memory."}, "of_which_eV": {"zero-point": -0.11, "spin–orbit": 0.0}, "dissociation_energy_of_VCp2⁺_into_these_in_ωB97M-V_eV": 6.74}, {"dissociative attachment": "e⁻ + VCp2 → VCp⁻ + Cp", "eV": {"ωB97M-V": 4.75, "PBE0-D3(BJ)": 4.56, "r²SCAN-D4": 4.4, "B2GP-PLYP-D3(BJ)": 4.78}, "agreement": "They agree on its sign, and span 0.38 eV (8% of ωB97M-V's).", "no_value": {"CCSD(T)": "Its run crashed, or ran out of time or memory."}, "of_which_eV": {"zero-point": -0.27, "spin–orbit": -0.01}}, {"dissociative attachment": "e⁻ + VCp2 → VCp + Cp⁻", "eV": {"ωB97M-V": 3.34, "PBE0-D3(BJ)": 3.23, "r²SCAN-D4": 3.29, "B2GP-PLYP-D3(BJ)": 3.3}, "agreement": "They agree on its sign, and span 0.11 eV (3% of ωB97M-V's).", "no_value": {"CCSD(T)": "Its run crashed, or ran out of time or memory."}, "of_which_eV": {"zero-point": -0.19, "spin–orbit": 0.0}}, {"ion pair": "e⁻ + VCp2 → VCp⁺ + Cp⁻ + e⁻", "eV": {"ωB97M-V": 8.88, "PBE0-D3(BJ)": 8.87, "r²SCAN-D4": 8.97, "B2GP-PLYP-D3(BJ)": 8.93}, "agreement": "They agree on its sign, and span 0.10 eV (1% of ωB97M-V's).", "no_value": {"CCSD(T)": "Its run crashed, or ran out of time or memory."}, "of_which_eV": {"zero-point": -0.17, "spin–orbit": 0.0}}]}], "notes": ["In ωB97M-V the lowest dissociative ionisation here is e⁻ + VCp2 → VCp⁺ + Cp + 2 e⁻, at 10.66 eV. It's the lowest in the other methods too.", "In ωB97M-V the lowest dissociative attachment here is e⁻ + VCp2 → VCp + Cp⁻, at 3.34 eV. It's the lowest in the other methods too."]}, "structures": [{"species": "VCp2", "spin": "quartet", "⟨S²⟩_in_ωB97M-V": 3.77, "spins_relaxed": ["doublet", "quartet"], "in_ωB97X-D3(BJ)": {"parts": [{"part": "V", "count": 1, "Hirshfeld_charge_e": 0.16, "Hirshfeld_spin": 2.61}, {"part": "Cp", "count": 2, "distances_Å": {"V–C": [2.27, 2.27, 2.27, 2.27, 2.27]}, "Hirshfeld_charge_e": -0.08, "Hirshfeld_spin": 0.2}], "angles_degrees": {"Cp–V–Cp": [180]}, "zero_point_energy_eV": 4.627, "atoms_Å": "V 0.000 0.000 0.000; C 1.595 1.584 -0.318; C 1.016 1.787 0.965; C 1.288 0.637 1.757; C 2.036 -0.276 0.964; C 2.226 0.309 -0.318; H 1.560 2.282 -1.155; H 0.458 2.668 1.284; H 0.975 0.482 2.790; H 2.398 -1.254 1.282; H 2.759 -0.142 -1.156; C -1.037 -1.296 -1.547; C -1.220 -1.895 -0.270; C -1.970 -0.994 0.535; C -2.251 0.162 -0.245; C -1.675 -0.025 -1.532; H -0.501 -1.734 -2.390; H -0.848 -2.873 0.038; H -2.274 -1.160 1.569; H -2.808 1.039 0.087; H -1.713 0.683 -2.360"}}, {"species": "VCp2⁺", "spin": "triplet", "⟨S²⟩_in_ωB97M-V": 2.04, "spins_relaxed": ["singlet", "triplet", "quintet"], "electronic_energies_of_other_low_spins_over_this_one_eV": {"singlet": {"ωB97M-V": 0.43, "PBE0-D3(BJ)": 0.37, "r²SCAN-D4": 0.28, "B2GP-PLYP-D3(BJ)": 0.34, "note": "This is a mixture of spins (⟨S²⟩ is 0.99 in ωB97M-V), so the pure singlet's gap may differ much. It's probably about twice as large."}}, "starts_relaxed": {"by the learned potential": 44, "by DFT": 5}, "in_ωB97X-D3(BJ)": {"parts": [{"part": "V", "count": 1, "Hirshfeld_charge_e": 0.4, "Hirshfeld_spin": 1.9}, {"part": "Cp", "count": 2, "distances_Å": {"V–C": [2.226, 2.229, 2.24, 2.243, 2.254]}, "Hirshfeld_charge_e": 0.3, "Hirshfeld_spin": 0.05}], "angles_degrees": {"Cp–V–Cp": [151]}, "zero_point_energy_eV": 4.659, "atoms_Å": "V 0.000 0.000 0.000; C 0.150 -2.152 0.549; C 1.010 -1.398 1.411; C 2.007 -0.799 0.606; C 1.758 -1.168 -0.750; C 0.620 -2.022 -0.779; H -0.728 -2.723 0.862; H 0.917 -1.307 2.495; H 2.811 -0.151 0.957; H 2.350 -0.863 -1.613; H 0.175 -2.472 -1.667; C -0.034 1.254 -1.853; C -1.347 1.204 -1.323; C -1.309 1.803 -0.029; C 0.017 2.237 0.235; C 0.811 1.886 -0.888; H 0.280 0.870 -2.824; H -2.226 0.783 -1.814; H -2.156 1.893 0.656; H 0.364 2.734 1.142; H 1.879 2.072 -1.000"}}], "notes_on_the_results": {"doubts": ["The methods disagree on the spin of VCp⁻: the quartet is lower in ωB97M-V, by up to 0.10 eV. The relaxed VCp⁻ is taken as the sextet in every method.", "The methods disagree on the spin of VCp⁻: in CCSD(T) the quartet, at the neutral's structure, is 0.18 eV below the relaxed sextet that is given, in electronic energy."]}, "run_times": ["ωB97X-D3(BJ) relaxations of a neutral species, with its vibrations, and its single points in four functionals and with spin–orbit coupling, and its ions at that structure, its Hartree–Fock orbitals and its dipole in small fields, in PySCF (21 atoms): 1,030 s on 16 vCPUs (AMD EPYC).", "CCSD(T) in a quadruple-zeta basis, in PySCF, with no result as it ran out of memory, 3 runs: 3,617 to 5,669 s each on 60 vCPUs (AMD EPYC, Intel Xeon).", "CCSD(T) in a quadruple-zeta basis, in PySCF, with no result as it passed its time limit, 2 runs: 21,604 s each on 60 vCPUs (AMD EPYC, Intel Xeon).", "CCSD(T) in a quadruple-zeta basis, in PySCF (21 atoms): 16,942 s on 60 vCPUs (Intel Xeon).", "search over the ions' shapes, conformers and spins, with the learned potential OrbMol-v2, 3 runs (10 to 21 atoms): 28 to 450 s each on 4 vCPUs (AMD EPYC).", "ωB97X-D3(BJ) relaxations of a cation, with its vibrations, and its single points in four functionals and with spin–orbit coupling, in PySCF (21 atoms): 1,509 s on 16 vCPUs (AMD EPYC).", "ωB97X-D3(BJ) relaxations of an anion, in PySCF (21 atoms): 3,794 s on 16 vCPUs (AMD EPYC).", "ωB97X-D3(BJ) relaxations of a neutral species, with its vibrations, and its single points in four functionals and with spin–orbit coupling, and its ions at that structure, its Hartree–Fock orbitals and its dipole in small fields, in PySCF (11 atoms): 1,278 s on 8 vCPUs (AMD EPYC).", "CCSD(T) in a quadruple-zeta basis, in PySCF, 6 runs (11 atoms): 958 to 2,430 s each on 16 vCPUs (AMD EPYC, Intel Xeon).", "ωB97X-D3(BJ) relaxations of a cation, with its vibrations, and its single points in four functionals and with spin–orbit coupling, in PySCF (11 atoms): 1,054 s on 8 vCPUs (AMD EPYC).", "ωB97X-D3(BJ) relaxations of an anion, with its vibrations, and its single points in four functionals and with spin–orbit coupling, in PySCF (11 atoms): 1,648 s on 8 vCPUs (AMD EPYC).", "ωB97X-D3(BJ) relaxations of a neutral species, with its vibrations, and its single points in four functionals and with spin–orbit coupling, and its ions at that structure, its Hartree–Fock orbitals and its dipole in small fields, in PySCF (10 atoms): 519 s on 4 vCPUs (AMD EPYC).", "CCSD(T) in a quadruple-zeta basis, in PySCF, 3 runs (10 atoms): 145 to 487 s each on 8 vCPUs (AMD EPYC, Intel Xeon).", "ωB97X-D3(BJ) relaxations of a cation, with its vibrations, and its single points in four functionals and with spin–orbit coupling, in PySCF (10 atoms): 537 s on 4 vCPUs (AMD EPYC).", "ωB97X-D3(BJ) relaxations of an anion, with its vibrations, and its single points in four functionals and with spin–orbit coupling, in PySCF (10 atoms): 441 s on 4 vCPUs (AMD EPYC)."]}